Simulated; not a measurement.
{"formula": "Na3TbDy2O6", "space_group": "C2/m", "property": "refractive index and optical absorption", "method": {"name": "r²SCAN by independent particles, moved to HSE06's gap, without excitons, local fields, phonons or spin–orbit coupling", "program": "our DFT code", "known_error": "We have no test with 4f electrons held in the core, and in our tests on 54 other crystals with direct gaps over 1.2 eV, it missed the refractive index measured below the gap by 3% on average."}, "notes": ["The 4f electrons of Tb and Dy are held in the core, so every transition from or to them is missing, and the real crystal can absorb light below these onsets.", "The remaining notes are on the crystal's structure and ground state.", "Tb and Dy are calculated as trivalent, with their 4f electrons held in the core, so those moments and levels are left out. Their PAW files are pslibrary's, regenerated with an added f projector that was set by agreement with VASP.", "Tb's filled 4f level can really lie above the anions' bands, and narrow the gap greatly.", "The gap in r²SCAN is usually too narrow, unless a real 4f level lies inside it."], "structure": {"cell": {"a": 5.904, "b": 10.226, "c": 5.841, "beta": 109.69}, "sites": [["Na", "2a", 0, 0, 0], ["Na", "4g", 0, 0.3327, 0], ["Tb", "2d", 0, 0.5, 0.5], ["Dy", "4h", 0, 0.1667, 0.5], ["O", "4i", 0.2361, 0, 0.7134], ["O", "8j", 0.2386, 0.3325, 0.7132]], "relaxed_in": "r²SCAN", "starting_structure": "a calculated one from the Alexandria database"}, "values": {"refractive_index_at_long_wavelengths": 1.82, "electronic_permittivity": 3.32, "refractive_index_at_589_nm": 1.85, "refractive_index_at_589_nm_by_polarisation": {"perpendicular to the ab plane": 1.78, "along a": 1.88, "along b": 1.88}, "birefringence_at_long_wavelengths": 0.096, "birefringence_at_589_nm": 0.103, "abbe_number": 40, "onset_of_direct_absorption_at_1_per_μm_eV": 5.82, "onset_above_band_gap_eV": 0.0, "onset_of_direct_absorption_at_10_per_μm_eV": 6.24, "direct_absorption_at_589_nm_per_μm": 0, "efficiency_of_an_ideal_solar_cell_0.5_μm_thick_by_direct_absorption_percent": 0.0}, "ground_state": {"method": "r²SCAN", "program": "our DFT code", "energy_above_hull_meV_per_atom": 12, "magnetic_order_without_4f_moments": "none"}, "notes_on_the_results": {"notes": ["Every transition is moved up by 0.87 eV, which makes the least direct gap 5.82 eV, as in HSE06. That is also its band gap.", "The transition across r²SCAN's least direct gap, at Γ, is allowed: its Kane energy 2|p|²/m is 5.64 eV, as a mean over polarisations. That is summed over the 2 transitions within about 0.03 eV of the lowest.", "Some polarisation reaches 1 per μm at 5.82 eV, and at 5.95 eV all of them do, a spread of 0.13 eV. The first polarisation lies along b and the last perpendicular to the ab plane, 90° apart.", "Up to 13 eV, the mean ε₂, smoothed by 0.1 eV, has peaks of 3.9 at 7.1 eV, 4.5 at 9.0 eV, 3.9 at 10.0 eV and 4.3 at 12.8 eV.", "The onsets share the error of HSE06's gap. In our tests on crystals other than halides to which it gave 4 to 6 eV, HSE06 missed 14 measured band gaps by 0.4 eV on average, nearly always too narrow, and 28 edges of absorption by as much, either way."]}, "run_times": {"this_property": ["Our DFT code, HSE06 single point with band energies (12 atoms, 36 k-points, bands at 5 k-points): 75 s on 16 vCPUs (Intel Xeon).", "Our DFT code, r²SCAN single point with independent-particle optics (12 atoms, 96 k-points, 24-point k-mesh for the optics, 100 bands, k·p interpolation between the k-points): 88 s on 4 vCPUs (Intel Xeon).", "Our DFT code, r²SCAN single point with independent-particle optics (12 atoms, 96 k-points, 1 k-point for the optics, 39 empty bands): 24 s on 4 vCPUs (Intel Xeon).", "Together these used 27 vCPU-minutes."]}}